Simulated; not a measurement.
{"formula": "LaGa", "space_group": "Cmcm", "property": "shifts of the vibrations at Γ with pressure", "method": {"name": "harmonic modes at Γ, from force constants by displacements in r²SCAN, in cells with 2% less and more volume, with the shape and atoms relaxed, in the same magnetic order", "program": "The DFT code, with our own scripts for the modes and their slopes", "known_error": "In our only test on a metal, Sb, the slope was nearly twice the measured one, while in 14 insulators without moments, half of 62 measured slopes, all under 10 cm⁻¹ per GPa, were met within 0.4."}, "notes": ["A Grüneisen parameter is −d ln ν/d ln V, and a slope is that times the frequency over the bulk modulus, both at zero pressure and 0 K.", "In our tests, two codes' Grüneisen parameters differed by up to 0.15 for lines above 170 cm⁻¹, and mostly by up to 0.4 for those from 90 to 150, and none under 90 was compared. For a line near 90 cm⁻¹ that pressure softens fast, they were −5.9 and −4.4.", "In our tests on 20 non-magnetic metals in r²SCAN, 1.5 times the k-points along each axis changed the highest line's Grüneisen parameter by 3% or less in 18, and by 10 and 14% in the other two.", "The k-points can move a metal's low modes far: in our tests a denser mesh raised one by half in one metal, and made a large imaginary one real in another.", "Wavevectors q are in the reciprocal axes of the conventional cell."], "caution": "Some of these results are doubtful; see the notes after them.", "values": {"highest_mode_slope_cm-1_per_GPa": 6.5, "highest_mode_gruneisen_parameter": 1.66, "least_gruneisen_parameter_of_modes_from_50_cm-1": 0.2, "modes": [{"frequency_cm-1": 66, "symmetry": "B3g", "allowed_in": "Raman", "gruneisen_parameter": 0.2, "slope_cm-1_per_GPa": 0.3, "kinetic_energy_and_motion": "La 93%"}, {"frequency_cm-1": 83, "symmetry": "B1g", "allowed_in": "Raman", "gruneisen_parameter": 0.9, "slope_cm-1_per_GPa": 1.5, "kinetic_energy_and_motion": "La 65%, Ga 35%"}, {"frequency_cm-1": 90, "symmetry": "Ag", "allowed_in": "Raman", "gruneisen_parameter": 0.6, "slope_cm-1_per_GPa": 1.2, "kinetic_energy_and_motion": "La 97%"}, {"frequency_cm-1": 112, "symmetry": "B2u", "allowed_in": "infrared", "gruneisen_parameter": 2.1, "slope_cm-1_per_GPa": 4.8, "kinetic_energy_and_motion": "Ga 67%, La 33%"}, {"frequency_cm-1": 116, "symmetry": "B1u", "allowed_in": "infrared", "gruneisen_parameter": 1.1, "slope_cm-1_per_GPa": 2.5, "kinetic_energy_and_motion": "Ga 67%, La 33%"}, {"frequency_cm-1": 120, "symmetry": "B1g", "allowed_in": "Raman", "gruneisen_parameter": 1.6, "slope_cm-1_per_GPa": 4.1, "kinetic_energy_and_motion": "Ga 65%, La 35%"}, {"frequency_cm-1": 130, "symmetry": "B3u", "allowed_in": "infrared", "gruneisen_parameter": 1.7, "slope_cm-1_per_GPa": 4.5, "kinetic_energy_and_motion": "Ga 67%, La 33%"}, {"frequency_cm-1": 171, "symmetry": "Ag", "allowed_in": "Raman", "gruneisen_parameter": 1.4, "slope_cm-1_per_GPa": 5.0, "kinetic_energy_and_motion": "Ga 97%"}, {"frequency_cm-1": 189, "symmetry": "B3g", "allowed_in": "Raman", "gruneisen_parameter": 1.66, "slope_cm-1_per_GPa": 6.5, "kinetic_energy_and_motion": "Ga 93%"}], "bulk_modulus_GPa": 48, "percent_change_of_axes_for_1_percent_of_volume": {"a": 0.33, "b": 0.36, "c": 0.31}}, "structure": {"cell": {"a": 4.599, "b": 11.481, "c": 4.249}, "sites": [["La", "4c", 0, 0.1389, 0.25], ["Ga", "4c", 0, 0.4328, 0.25]], "relaxed_in": "r²SCAN", "starting_structure": "a calculated one from the Materials Project"}, "ground_state": {"method": "r²SCAN", "program": "dft", "energy_above_hull_meV_per_atom": 0, "magnetic_order": "ferromagnetic", "kind_of_order_is_decided_in_this_method": false}, "notes_on_the_results": {"notes": ["If it's really a metal, free electrons largely hide the infrared lines.", "Its harmonic spectrum, by frozen waves, has a mode of 144i cm⁻¹ at q = (1/2, 0, 0). Harmonic force constants are symmetric, but those from this crystal's frozen waves depart from that by up to 0.9 eV/Å², where under 0.01 is usual. So the waves' forces are unsound, perhaps because the electrons didn't keep one state as the atoms moved, and they don't show whether the crystal would distort. The same may have spoilt the numbers here. r²SCAN can invent an imaginary mode in a magnetic metal: in our test it gave a stable ferromagnet (hcp Co) a large one, in two programs.", "The remaining notes are on the crystal's structure and ground state.", "Learned potentials relaxed some other structures of this formula and put them higher, and DFT didn't calculate them, so one may still be lower.", "DFT often gives a metal weak moments that the real one lacks, so this one's may not be real."]}, "run_times": {"this_property": ["r²SCAN relaxation in a fixed cell, 8 runs (4 atoms, 1,760 k-points, spin-polarised): from 26 s (1 step) to 45 s (3 steps) on 16 vCPUs (AMD EPYC), summing to 4.3 min.", "r²SCAN finite-difference Γ-point phonons with their ground state, 3 runs (4 atoms, 1,760 k-points, spin-polarised): 4.7 to 5.1 min each on 16 vCPUs (AMD EPYC), summing to 15 min.", "Together these used 5.1 vCPU-hours."]}}